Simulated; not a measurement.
{"fragment": "CH3CH(CH3)NCHCNCH(CH3)CH3", "formula": "C8H15N2", "face": "CoSi(100)", "about": "Part of a network of reactions for the thermal atomic layer deposition of CoSi on itself. The slab was cut from the crystal at rev-vdW-DF2's lattice (a = 4.419 Å), and is 7.5 Å thick, with its lowest 50% of atoms held and Co and Si outermost. In rev-vdW-DF2 it had the lowest surface energy, by only 1 to 3%, of 29 endings of 6 low-index faces that aren't polar, each in its smallest cell, at chemical potentials midway between those of the film's equilibria with its two neighbouring solids. In rev-vdW-DF2's tests of this slab with Cl, CO and an adatom, a finer k-mesh than the energies' moved an energy of adsorption by up to 0.008 eV (0.5%), a wider cell (where the site was the same) by 0.005 eV (0.3%), and more held layers by 0.01 eV (0.7%), where the percentages are of those energies' mean size. The clean slab has no moment in rev-vdW-DF2, but r²SCAN+rVV10 has a magnetic state that is 20 meV an atom lower, which isn't used.", "method": "Plane-wave PAW DFT. rev-vdW-DF2 made the structures and vibrations, from starts that learned potentials proposed, and r²SCAN+rVV10, optB88-vdW and RPBE are single points on those structures. optB88-vdW is close kin to rev-vdW-DF2, so their agreement shows little, and RPBE has no dispersion, so it binds large fragments too weakly. A star marks what is adsorbed. Each fragment is alone in its cell on a clean face, where a film that grows is crowded and rough. Energies are electronic, with no zero-point energy unless they say so. The slab is Co64Si64, with its lowest 64 atoms held, in a cell of 1.56 nm² by 25 Å, with a dipole correction. Its k-mesh is 2×2 shifted for structures and 2×2 shifted for energies, which are extrapolated from a Gaussian smearing of 0.2 eV. Each energy had a search for lower electronic states. rev-vdW-DF2's also tested for a magnet, and the other methods have spin only where it found one. Free molecules and solids were relaxed in rev-vdW-DF2 too, in cells and meshes of their own, and each method has one cutoff for them and the slab. Atoms count as bonded within 1.22 times the sum of their covalent radii plus 0.1 Å, and hollows of different stacking aren't told apart. Wavenumbers are with the slab held still, so by the reduced mass the stretch of a bond to one of its atoms is too low, by up to about half where that atom is much the lighter.", "search": "The learned potential PET-MAD relaxed 112 starts, which were made by docking it at random sites. It then tried 96 changes to the lowest. Another learned potential relaxed 144 more starts. DFT relaxed 4 of the proposed structures.", "known_errors": ["Against 9 binding energies of H, O and small molecules on Ru, Rh and Ir, derived from measurements, the mean absolute error was 0.33 eV (29% of the mean size) in rev-vdW-DF2, 0.49 (43%) in r²SCAN+rVV10, 0.33 (29%) in optB88-vdW and 0.29 (25%) in RPBE. In rev-vdW-DF2, all of them were too strong. RPBE's error is mostly that of NH₃ and two alkanes, which it binds too weakly or not at all. In rev-vdW-DF2, 7 differences between them of over 0.2 eV (0.61 on average) were 25% off, and 100% had the right sign. So rev-vdW-DF2 missed our pass mark (0.2 eV and 25%, with differences under 50% off and 85% right in sign). Trends between faces are barely tested. No measured case had a halogen, a precursor or a large ligand, or was on Mo or a compound.", "A random 75 early fragments were searched again, about three times as hard and from another seed. In rev-vdW-DF2 that found a state over 0.1 eV lower (3% of a mean formation energy) in 6 of them, by at most 0.8 eV. The larger ones among them had had about 50 to 65 starts on PET-MAD, where later ones have 112."], "first_starts_that_became_something_else_on_PET-MAD": {"CH3CH(CH3)NCCNCH(CH3)CH3* + H*": 1}, "formation_energy_eV": {"reaction": "8 CH4(g) + 2 NH3(g) → CH3CH(CH3)NCHCNCH(CH3)CH3* + 11.5 H2(g)", "rev-vdW-DF2": 5.5, "r²SCAN+rVV10": 6.23, "optB88-vdW": 5.43, "RPBE": 9.06, "range": "3.63 eV, 55% of their mean size (0.80 eV without RPBE)", "signs": "agree"}, "in_rev-vdW-DF2": {"bonded": "N to 1 Si; C to 1 Co (×2); N to 1 Co and 1 Si", "bonds_to_the_slab_Å": {"N11–Si(s)": [1.81], "C12–Co(s)": [1.94], "C13–Co(s)": [2.13], "N15–Si(s)": [1.87], "N15–Co(s)": [2.02]}, "own_bonds_Å": {"C1–C5": 1.53, "C5–C7": 1.53, "C5–N11": 1.47, "N11–C12": 1.34, "C12–C13": 1.42, "C13–N15": 1.39, "N15–C16": 1.49, "C16–C18": 1.52, "C16–C22": 1.53}, "bader_charge_e": -1.38, "bader_charges_e": {"C1": 0.01, "C5": 0.35, "C7": 0.02, "N11": -1.43, "C12": 0.29, "C13": 0.26, "N15": -1.34, "C16": 0.31, "C18": 0.02, "C22": 0.02}, "work_function_eV": {"clean": 4.79, "with_it": 3.86}, "d_band_centre_of_the_bonded_atoms_when_clean_eV": -1.2, "largest_move_of_a_slab_atom_Å": 0.18, "poses_and_their_eV_above_it_on_the_structures_mesh": [["N to 1 Si; C to 1 Co (×2); N to 1 Co and 1 Si", 0.0], ["N to 1 Co and 1 Si; C to 2 Co and 1 Si; N to 1 Si", 0.15], ["N to 1 Co and 1 Si; C to 2 Co and 1 Si; N to 1 Si", 0.2]], "structure_Å": "C1 0.00 0.00 2.98; H2 0.47 0.68 2.23; H3 -1.07 -0.07 2.74; H4 0.11 0.47 3.97; C5 0.68 -1.37 2.93; H6 0.17 -2.05 3.63; C7 2.16 -1.28 3.30; H8 2.64 -2.27 3.24; H9 2.27 -0.89 4.32; H10 2.69 -0.60 2.62; N11 0.55 -1.96 1.59; C12 -0.44 -2.75 1.14; C13 -1.64 -2.98 1.87; H14 -1.85 -2.53 2.84; N15 -2.43 -4.06 1.47; C16 -3.38 -4.67 2.44; H17 -4.11 -5.22 1.81; C18 -4.14 -3.66 3.28; H19 -4.58 -2.87 2.65; H20 -4.96 -4.17 3.80; H21 -3.51 -3.19 4.05; C22 -2.62 -5.69 3.29; H23 -1.84 -5.20 3.89; H24 -2.14 -6.45 2.65; H25 -3.32 -6.20 3.97; Si(s) 1.51 -1.67 0.08; Co(s) -0.22 -3.31 -0.71; Co(s) -2.76 -2.61 0.10; Si(s) -1.72 -4.97 0.00"}, "run_times": ["a search for a fragment's poses with the learned potential PET-MAD (153 atoms): 1,518 s on 16 vCPUs (AMD EPYC).", "relaxations with a learned potential, and not DFT (153 atoms): 29 s on one shared H100.", "rev-vdW-DF2 relaxation of a slab, 5 runs (128 to 153 atoms): 64 to 3,121 s each on 16 vCPUs (AMD EPYC, Intel Xeon).", "rev-vdW-DF2 single point on a slab, with a search for lower electronic states, 3 runs (128 to 153 atoms): 55 to 1,913 s each on 16 vCPUs (AMD EPYC).", "r²SCAN+rVV10 single point on a slab, with a search for lower electronic states, 2 runs (128 to 153 atoms): 196 to 198 s each on 16 vCPUs (AMD EPYC).", "optB88-vdW single point on a slab, with a search for lower electronic states, 2 runs (128 to 153 atoms): 60 to 63 s each on 16 vCPUs (AMD EPYC).", "RPBE single point on a slab, with a search for lower electronic states, 2 runs (128 to 153 atoms): 44 to 50 s each on 16 vCPUs (AMD EPYC).", "rev-vdW-DF2 force constants of an adsorbate by finite differences in the DFT code, 5 runs (153 atoms): 822 to 1,309 s each on 16 vCPUs (AMD EPYC, Intel Xeon)."]}